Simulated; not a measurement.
{"formula": "TlAg2SbCl6", "space_group": "R-3", "property": "spin–orbit splittings at the band edges", "method": {"name": "r²SCAN with spin–orbit coupling", "program": "dft", "known_error": "In our tests on 11 semiconductors with no atom heavier than tellurium, r²SCAN's split-off energies were typically 5% under the measured ones (in Carrier and Wei, arXiv:cond-mat/0403409), while its gaps are usually too narrow, and its spin splittings have had only one test against measurement (Sakano et al., arXiv:1205.3005)."}, "notes": ["The bands, and so the gap, were made self-consistent with spin–orbit coupling, with no atom moved.", "The crystal has an inversion, which with time reversal keeps every level twofold, so no band's spins are split.", "Coordinates of k are in the reciprocal axes of the conventional cell.", "The remaining notes are on the crystal's structure and ground state.", "r²SCAN+rVV10 puts Cu's and Ag's filled d levels too high, so such a compound's gap is typically 1 to 2 eV too narrow, and can close.", "With spin–orbit coupling a gap in r²SCAN+rVV10 is usually too narrow, so it needn't be nearer the real one than the gap without."], "values": {"r²SCAN_gap_without_the_coupling_eV": 2.73, "r²SCAN_gap_with_the_coupling_eV": 2.6, "valence_top_at": "Γ", "conduction_bottom_at": "zone-boundary point k = (0, 0.5, 1)", "valence_spin_splitting_meV": 0, "valence_spin_splitting_coefficient_α_eV_Å": 0, "conduction_spin_splitting_meV": 0, "conduction_spin_splitting_coefficient_α_eV_Å": 0}, "structure": {"cell": {"a": 7.04, "c": 19.49}, "sites": [["Tl", "3a", 0, 0, 0], ["Ag", "6c", 0, 0, 0.3207], ["Sb", "3b", 0, 0, 0.5], ["Cl", "18f", 0.0134, 0.3868, 0.0846]], "relaxed_in": "r²SCAN+rVV10", "starting_structure": "a calculated one from the Alexandria database"}, "ground_state": {"method": "r²SCAN+rVV10", "program": "dft", "energy_above_hull_meV_per_atom": 66, "magnetic_order": "none"}, "notes_on_the_results": {"notes": ["Without the coupling, neither edge is a threefold level that lies clear of the other bands, so no split-off energy is given.", "The remaining notes are on the crystal's structure and ground state.", "The crystal's relaxation began in space group R3 with 10 atoms in the primitive cell, and ended within 0.03 Å of the higher symmetry of space group R-3."]}, "run_times": {"this_property": ["r²SCAN single point, 2 runs (10 atoms): 12 s (50 k-points) and 24 s (162 k-points) on 4 vCPUs (Intel Xeon).", "r²SCAN single point with band energies, 2 runs (10 atoms, 50 k-points): 18 s (bands at 26 k-points) and 28 s (bands at 41 k-points) on 4 vCPUs (Intel Xeon).", "r²SCAN+SOC single point with band energies (10 atoms, 50 k-points, with a search for the band edges over many further k-points): 9 s on 16 vCPUs (Intel Xeon).", "Together these used 7.9 vCPU-minutes."]}}